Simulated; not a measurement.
{"formula": "Sr3PN", "space_group": "Pm-3m", "property": "refractive index and optical absorption", "method": {"name": "r²SCAN+rVV10 by independent particles, moved to HSE06's gap, without excitons, local fields, phonons or spin–orbit coupling", "program": "dft", "known_error": "In our tests on 54 crystals with direct gaps over 1.2 eV, it missed the refractive index measured below the gap by 3% on average, while Abbe numbers were about a quarter too high, and absorption near the edge was often only half the measured."}, "notes": ["The onsets share the error of HSE06's gap. In our tests on 150 semiconductors to which it gave 1 to 4 eV, HSE06 missed the measured gap by 0.3 eV on average, and was up to about 1 eV too narrow in ionic ones."], "caution": "Some of these results are doubtful; see the notes after them.", "values": {"refractive_index_at_long_wavelengths": 2.6, "electronic_permittivity": 6.78, "refractive_index_at_589_nm": 3.04, "abbe_number": null, "onset_of_direct_absorption_at_1_per_μm_eV": 1.75, "onset_above_band_gap_eV": 0.45, "onset_of_direct_absorption_at_10_per_μm_eV": 2.37, "direct_absorption_at_589_nm_per_μm": 2.9, "efficiency_of_an_ideal_solar_cell_0.5_μm_thick_by_direct_absorption_percent": 24.4}, "structure": {"cell": {"a": 5.03}, "sites": [["Sr", "3c", 0, 0.5, 0.5], ["P", "1a", 0, 0, 0], ["N", "1b", 0.5, 0.5, 0.5]], "relaxed_in": "r²SCAN+rVV10", "starting_structure": "a calculated one from the Materials Project"}, "ground_state": {"method": "r²SCAN+rVV10", "program": "dft", "energy_above_hull_meV_per_atom": 61, "magnetic_order": "none"}, "notes_on_the_results": {"notes": ["Every transition is moved up by 0.54 eV, which makes the least direct gap 1.30 eV, as in HSE06. That is also its band gap.", "The transition across r²SCAN+rVV10's least direct gap, at Γ, is weak: its Kane energy 2|p|²/m is 0.18 eV, as a mean over polarisations. Several states lie at each end, and the Kane energy is summed over those at one end. The first transition at that point whose mean Kane energy is 1 eV or more lies 0.47 eV higher.", "Direct absorption that is under 1 per μm, but can still matter in a thick piece, begins at the least direct gap of 1.30 eV.", "Up to 8 eV, the mean ε₂, smoothed, has peaks of 12 at 5.0 eV, 8.1 at 5.7 eV and 3.2 at 7.0 eV.", "Light of 589 nm lies above the direct gap, so the index there is the real part of a complex one, which we haven't tested and which can change fast with the wavelength. The index rises by 0.2716 from 656 to 486 nm, for an Abbe number of 7.5, which doesn't count, since the crystal absorbs at or near those wavelengths.", "Sunlight (AM1.5G) offers 35.8 mA/cm² above the band gap of 1.30 eV, of which a film 500 nm thick on a mirror, with no reflection at its front, absorbs 26.5. With only the radiative loss of a perfect absorber with that gap, a film's efficiency would be 24.4%.", "The remaining notes are on the crystal's structure and ground state.", "The crystal lies 61 meV per atom above another structure of this formula, one from our own calculations in space group Pnma.", "At its size, the gap in r²SCAN+rVV10 is typically 20 to 40% too narrow, by our tests, and can be under half the real one."]}, "run_times": {"this_property": ["HSE06 single point (5 atoms, 108 k-points): 5 s on 16 vCPUs (AMD EPYC).", "r²SCAN+rVV10 single point with independent-particle optics, 2 runs (5 atoms, 256 k-points): 9 s (1 k-point for the optics, 24 empty bands) and 41 s (39 empty bands) on 4 vCPUs (AMD EPYC).", "Together these used 4.7 vCPU-minutes."]}}